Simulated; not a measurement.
{"what": "The passage of one Fe atom through monolayer 1T-SnS₂ with no defect.", "series": ["Metals through monolayer 1T-SnS₂ with no defect (the metal changes)", "Fe through openings in monolayer 1T-SnS₂ (the opening changes)", "Fe through sheets with no defect (the sheet changes)"], "method": "Plane-wave PAW DFT in our DFT code, with a smooth cutoff about 510 eV, Gaussian smearing of 0.01 eV, a dipole correction and a search for lower electronic states at each minimum and top. Structures, and every value that names no other method, are from r²SCAN+rVV10 on Γ alone, at its own lattice constant. The values of HSE06+rVV10, rev-vdW-DF2, RPBE are single points at those structures, and not their own minima or saddles. HSE06's rVV10 has our DFT code's own fitted damping. RPBE has no dispersion. Each value under energies includes the change that r²SCAN+rVV10 gave on a Γ-centred 3×3 k-mesh. The periodic cell is neutral, with one guest, and the sheet free-standing, with no substrate, metal film or field. Energies are static, with no zero-point or thermal terms, and with collinear spin and no spin–orbit coupling.", "search": "The learned potential PET-MAD-S 1.6 proposed the structures: it dropped the atom on up to ten spots of each face (or of one, where they're alike) and put it at 16 random places in the sheet, all within 2.4 Å of the cell's middle, and relaxed 11 ways through, of which 1 had its minima relaxed in DFT. The minima and tops given here were then relaxed in r²SCAN+rVV10, with every atom free and the cell fixed, the tops by a climbing elastic band. The atom was also dropped on any of the usual sites that those lacked in r²SCAN+rVV10 itself. The path is the lowest over all those hops, which may be joined through copies by symmetry. Hops that looked far lower than the highest weren't climbed. No path was tried on which the atom stays behind in place of one of the sheet's, so a lower route may exist.", "lab_check": "The barriers are unchecked, as we found no measured one for a metal's passage through a known opening. Against related measurements, mostly on supported sheets or bulk crystals, r²SCAN+rVV10 missed two of our marks. Taking a top under the free atom's energy plus 0.3 eV as passable, it gave 4 of 5 reported outcomes (3 of them inferred with DFT's help), but not the only one that was blocked, Au at bilayer silica. For K on graphene it gave a binding 46% (0.46 eV) stronger, and a height just over 7% lower, than those on graphite, against marks of 25% and 7%. It met our marks on 6 bond lengths in graphene's holes (1.2% off on average; 4 are EXAFS fits of N-doped carbon powders) and on adatoms' sites and magnetism (5 of 6 right, but not Co's site).", "known_errors": "The search can miss a lower path or minimum. A second one, with other random starts and twice the effort, moved 5 of 58 random cases' barriers by over 0.1 eV: one down by 0.4 eV (53%), and four up by 8 to 14%. Another learned potential led DFT to a barrier over 0.1 eV lower in 2 of 27 (by 4 to 5%), and to such a deeper minimum in 1 of 28 (by 7% of its binding). Cells about twice as large moved 10 barriers by 0.05 eV on average (1.5% of their mean, but 45% of the smallest), and their binding energies by up to 7%, though the cases that depend most on the k-mesh weren't among them. In 4 cases VASP, on the same structures, differed by up to 0.02 eV in the barrier (at most 8%) and up to 0.13 eV in the binding energy (29% of that one).", "definitions": "A minimum counts if the guest has pulled none of the sheet's atoms from its place, or else only where no other was found. A landing is the lowest such one that an atom dropped from that side relaxed into, which can lie within the sheet, or at which the proposed paths stopped at over 2.0 Å from the middle on that side, if the way from there has the same top. A barrier is the path's top over that landing, so it leaves out the energy to get away again afterwards. The binding energy is the free atom's and the empty sheet's, less that of the deepest minimum that counts, which needn't lie on the path. A height is over the sheet's middle plane, as that lies about the atom. The solid metal is bcc Fe. An atom is out of its place if it has lost over half of its bonds or, except at a landing, if the guest has taken its site. Such exchanges weren't searched for, and can lie much deeper.", "empty_sheet": {"cell": "Sn16S32", "unstrained_lattice_constant_A": 3.655, "faces_are_alike": true, "widest_straight_channel_radius_to_the_nuclei_A": 1.21, "cell_moment_muB": {"r²SCAN+rVV10": 0.0, "HSE06+rVV10": 0.0, "rev-vdW-DF2": 0.0, "RPBE": 0.0}, "highest_filled_and_lowest_empty_level_from_the_upper_vacuum_eV": {"r²SCAN+rVV10": [-7.16, -5.14], "HSE06+rVV10": [-7.49, -4.97]}}, "free_atom_moment_muB": {"r²SCAN+rVV10": 4.0, "HSE06+rVV10": 4.0, "rev-vdW-DF2": 4.0, "RPBE": 4.0}, "outcome": "In r²SCAN+rVV10 the cell's moment is 4 μB at the upper landing and 2 at the top, so the barrier assumes that the spin changes freely on the way.", "energies": {"barrier_from_above_eV": {"r²SCAN+rVV10": 2.15, "HSE06+rVV10": 2.47, "rev-vdW-DF2": 1.81, "RPBE": 1.84}, "binding_energy_eV": {"r²SCAN+rVV10": 3.66, "HSE06+rVV10": 2.98, "rev-vdW-DF2": 3.88, "RPBE": 3.14}, "top_over_the_free_atom_eV": {"r²SCAN+rVV10": -1.5, "HSE06+rVV10": -0.52, "rev-vdW-DF2": -2.07, "RPBE": -1.3}, "deepest_minimum_over_the_solid_metal_eV": {"r²SCAN+rVV10": 1.23}, "top_over_the_solid_metal_eV": {"r²SCAN+rVV10": 3.38}}, "rates": {"about": "log₁₀ of the passages a second of an atom at the upper landing, by Arrhenius's law with an assumed, and not calculated, attempt frequency of 10¹³ per second. It leaves out getting away on the far side, and the atom's leaving by easier ways.", "at_100_C": {"r²SCAN+rVV10": -16.0, "HSE06+rVV10": -20.4, "rev-vdW-DF2": -11.4, "RPBE": -11.9, "spread_in_decades": 8.9}, "at_400_C": {"r²SCAN+rVV10": -3.1, "HSE06+rVV10": -5.5, "rev-vdW-DF2": -0.6, "RPBE": -0.8, "spread_in_decades": 4.9}}, "top_of_the_path": {"nearest_neighbours_A": {"S": [2.04, 2.4], "Sn": [2.43, 2.48, 2.7]}, "guest_hirshfeld_moment_muB": 2.5, "guest_bader_charge_e": 0.53, "sheet_bonds_opened": ["S–Sn from 2.57 to 4.18 Å", "S–Sn from 2.57 to 3.16 Å"], "largest_move_of_a_sheet_atom_A": 0.95, "cell_moment_muB": {"r²SCAN+rVV10": 2.0, "HSE06+rVV10": 2.0, "rev-vdW-DF2": 2.0, "RPBE": 2.0}, "highest_filled_and_lowest_empty_level_from_the_upper_vacuum_eV": {"r²SCAN+rVV10": [-5.81, -5.24], "HSE06+rVV10": [-5.97, -5.08]}, "energy_of_bending_the_sheet_alone_eV": 3.3}, "structures": {"about": "Cartesian positions in Å, from r²SCAN+rVV10, of the guest and of 24 of the sheet's atoms about its way.", "cell": [[14.62, 0.0, 0.0], [-7.31, 12.662, 0.0], [0.0, 0.0, 17.0]], "empty": ["Sn -0.91 1.58 0.00", "S 0.91 0.53 1.46", "S -0.91 -0.53 -1.46", "S -0.91 3.69 1.46", "S -2.74 2.64 -1.46", "Sn 2.74 -4.75 0.00", "Sn 0.91 -1.58 0.00", "S 2.74 -2.64 1.46", "S 0.91 -3.69 -1.46", "Sn 2.74 1.58 0.00", "S 4.57 0.53 1.46", "S 2.74 -0.53 -1.46", "S 2.74 3.69 1.46", "S 0.91 2.64 -1.46", "Sn 4.57 -1.58 0.00", "S -4.57 -2.64 1.46", "Sn -4.57 1.58 0.00", "S -2.74 0.53 1.46", "S -4.57 -0.53 -1.46", "Sn -0.91 -4.75 0.00", "S 0.91 -5.80 1.46", "Sn -2.74 -1.58 0.00", "S -0.91 -2.64 1.46", "S -2.74 -3.69 -1.46"], "top_of_the_path": ["Fe -1.04 -1.13 -0.52", "Sn -0.92 1.54 -0.11", "S 0.96 0.41 1.16", "S -0.64 -0.32 -2.35", "S -0.89 3.60 1.43", "S -2.85 2.56 -1.35", "Sn 2.78 -4.83 -0.11", "Sn 1.31 -1.69 -0.75", "S 2.67 -2.60 1.16", "S 0.99 -3.96 -1.72", "Sn 2.73 1.61 -0.14", "S 4.48 0.50 1.38", "S 3.09 -0.44 -1.82", "S 2.73 3.65 1.42", "S 0.89 2.69 -1.56", "Sn 4.65 -1.60 -0.11", "S -4.82 -2.79 1.84", "Sn -4.64 1.61 0.29", "S -2.87 0.74 1.89", "S -4.57 -0.54 -1.09", "Sn -0.95 -4.68 -0.02", "S 0.92 -5.72 1.42", "Sn -3.10 -1.48 0.81", "S -0.83 -2.56 1.40", "S -2.78 -3.57 -1.31"]}, "run_times": ["relaxation with r²SCAN+rVV10 in our DFT code (3 atoms): 7 s on 8 vCPUs (AMD EPYC).", "starting structures, relaxed by the learned potential PET-MAD-S 1.6 (48 atoms): 23 s on 4 vCPUs (AMD EPYC).", "r²SCAN+rVV10 relaxations in our DFT code, with searches for lower electronic states, 10 runs (48 to 49 atoms): 19 to 528 s each on 16 vCPUs (AMD EPYC, Intel Xeon).", "a search for resting places and paths, by the learned potential PET-MAD-S 1.6 (49 atoms): 670 s on 8 vCPUs (Intel Xeon).", "r²SCAN+rVV10 climbing elastic band in our DFT code, with a search for lower electronic states at its top, 3 runs (49 atoms): 617 to 991 s each on 16 vCPUs (AMD EPYC).", "single points in our DFT code, with searches for lower electronic states, by r²SCAN+rVV10, rev-vdW-DF2, RPBE, 4 runs (1 to 49 atoms): 118 to 1,721 s each on 16 vCPUs (AMD EPYC, Intel Xeon).", "HSE06+rVV10 single point in our DFT code, started from r²SCAN+rVV10's, with searches for lower electronic states, 2 runs (49 atoms): 631 to 2,637 s each on 16 vCPUs (Intel Xeon).", "single points in our DFT code, with searches for lower electronic states, by r²SCAN+rVV10 (48 atoms): 31 s on 16 vCPUs (AMD EPYC).", "HSE06+rVV10 single point in our DFT code, started from r²SCAN+rVV10's, with searches for lower electronic states, 2 runs (1 to 48 atoms): 19 to 28 s each on one H200.", "r²SCAN+rVV10 relaxation of the solid metal in our DFT code (1 atoms): 9 s on 8 vCPUs (AMD EPYC)."]}